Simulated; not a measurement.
{"formula": "Tb3CuSiSe7", "space_group": "P6_3", "property": "point defect", "of": {"defect": "Cu on Si's site"}, "method": {"name": "HSE06 supercell at one k-point, with the atoms held where r²SCAN left them after a search in PBEsol, and corrected for its size", "program": "VASP 6.6.1, with our DFT code for the band gap and the permittivities, and pydefect 0.10.1 for the correction"}, "notes": ["Charges from +3 to −3 were calculated, in a supercell of 48 atoms whose images lie 10.3 Å apart. There, at one mean-value k-point, away from Γ, VASP relaxed 22 defect structures with PBEsol, and then, with r²SCAN, the best at each charge that the defect held. A relaxation stops, often at its first step in the second functional, once it is predicted to gain under 4 meV more in the first or 8 meV in the second, and that gain is counted. One that runs out of steps may have up to 50 meV left. The size correction (after Kumagai and Oba) uses a static permittivity of 15.8 to 17.4 by axis.", "Where Cu has a partly filled d or f shell, its levels are less sure, since its structures and spins come from semilocal functionals, and a hybrid too can misplace such a shell.", "Each charge's spin was chosen at a k-point that splits degenerate levels, and in PBEsol unless another came close there, so a higher one may be the true one. Only the nearest neighbours are listed, so longer bonds may be left out.", "The remaining notes are on the crystal's structure and ground state.", "Tb is calculated as trivalent, with its 4f electrons held in the core, so their moment and levels are left out. Its PAW file is pslibrary's, regenerated with an added f projector that was set by agreement with VASP.", "r²SCAN puts Cu's and Ag's filled d levels too high, so such a compound's gap is typically 0.6 to 1.1 eV too narrow, and can close."], "caution": "Some of these results are doubtful; see the notes after them.", "values": {"host_band_gap_eV": 2.35, "stable_charges": null, "transition_levels": [{"charges": "+1/0", "above_valence_band_eV": null, "below_conduction_band_eV": null}, {"charges": "0/-1", "above_valence_band_eV": null, "below_conduction_band_eV": null}, {"charges": "-1/-2", "above_valence_band_eV": 0.75, "below_conduction_band_eV": 1.6}, {"charges": "-2/-3", "above_valence_band_eV": 1.2, "below_conduction_band_eV": 1.15}]}, "structure": {"cell": {"a": 10.329, "c": 6.017}, "sites": [["Tb", "6c", 0.1328, 0.3562, 0], ["Cu", "2a", 0, 0, 0.452], ["Si", "2b", "1/3", "2/3", 0.5903], ["Se", "2b", "1/3", "2/3", 0.2162], ["Se", "6c", 0.0985, 0.2595, 0.468], ["Se", "6c", 0.1017, 0.5794, 0.7425]], "relaxed_in": "r²SCAN", "starting_structure": "a calculated one from the Materials Project"}, "ground_state": {"method": "r²SCAN", "program": "our DFT code", "energy_above_hull_meV_per_atom": 0, "magnetic_order_without_4f_moments": "none"}, "notes_on_the_results": {"notes": ["VASP then ran HSE06 on six of the defect's structures and on the perfect cell, with the atoms held. Those are the states that were stable in r²SCAN or might become so, with any other spin that lay lowest in PBEsol but that neither of the two could hold, and the hybrid hasn't tested any other charge. The valence-band top is the perfect cell's highest level, moved by r²SCAN's step from its k-point to the true top, and the gap of 2.4 eV is HSE06's by our DFT code. The 4f electrons of Tb are held in the core, so any band edge, level or trapping that they would bring is left out.", "A carrier is widely spread in the hybrid. In so small a cell its exchange with itself and the size correction then make its level too deep, so that isn't settled. In our tests such acceptors came out 0.15 to 0.35 eV deeper than measured.", "As the Fermi level rises through the gap, the defect's charge seems to go from +1 to 0, then −1, then −2, then −3. (+1/0) isn't settled, and came out 0.13 eV above the valence-band top and 2.22 eV below the conduction-band bottom. (0/−1) isn't settled, and came out 0.31 eV above the valence-band top and 2.04 eV below the conduction-band bottom. (−1/−2) lies 0.75 eV above the valence-band top and 1.60 eV below the conduction-band bottom. (−2/−3) lies 1.20 eV above the valence-band top and 1.15 eV below the conduction-band bottom.", "Counting from the valence-band top, the study from r²SCAN's energies, in the same gap, has (0/−1) at 0.10 eV; (−1/−2) at 0.94 eV; (−2/−3) at 1.34 eV. Not all of that study's levels are settled.", "At a charge of −3, it has 4 Se at 2.39 to 2.43 Å, where Si had 4 Se at 2.25 to 2.28 Å. At a charge of −2, with one unpaired electron and 53% of the atoms' spin on one Cu and one Se, it has 4 Se at 2.37 to 2.41 Å, where Si had 4 Se at 2.25 to 2.28 Å. At a charge of −1, with two unpaired electrons and 70% of the atoms' spin on one Cu and four Se, it has 4 Se at 2.35 to 2.39 Å, where Si had 4 Se at 2.25 to 2.28 Å. At a charge of 0, with three unpaired electrons and 66% of the atoms' spin on one Cu and four Se, it has 4 Se at 2.34 to 2.37 Å, where Si had 4 Se at 2.25 to 2.28 Å. At a charge of +1, it has 4 Se at 2.28 to 2.45 Å, where Si had 4 Se at 2.25 to 2.28 Å, and lies 0.5 Å off the site, and one Se atom has moved 0.8 Å off its site, and two Se have formed a bond of 2.75 Å.", "At a charge of +1 a carrier has a wide orbital, which in so small a cell gains up to 0.12 eV too much by exchange with itself, so it may be bound that much less.", "In r²SCAN another spin lay about as low at a charge of −1. The hybrid may not have been run with that spin, so such a charge may be more stable than it seems here."], "on_the_method": {"known_error": "This sort of defect wasn't checked systematically, but donors' levels deeper than 0.1 eV were 0.3 eV from measured ones on average, and anion vacancies' 0.5 eV."}}, "run_times": {"this_property": ["Our DFT code, r²SCAN single point (24 atoms, 36 k-points): 37 s on 4 vCPUs (Intel Xeon).", "Our DFT code, HSE06 single point with band energies (24 atoms, 36 k-points, bands at 2 k-points): 7.5 min on 32 vCPUs (Intel Xeon).", "Our DFT code, r²SCAN single point with band energies (24 atoms, 45 k-points, bands at 4 k-points): 41 s on 4 vCPUs (Intel Xeon).", "Our DFT code, r²SCAN DFPT Γ-point phonons, permittivity and Born charges with their ground state (24 atoms, 45 k-points, 288-point k-mesh for the field's response in a reduced basis): 69 min on 16 vCPUs (AMD EPYC).", "pydefect, finite-size charge corrections, 38 runs: 2 to 4 s each on 4 vCPUs, summing to 99 s.", "Its runs, timed or not, include those on the perfect crystal, and the semilocal search for the defect's structures."]}}